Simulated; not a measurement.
{"fragment": "H2", "formula": "H2", "covered_by": "(Cp)*, 4 in the cell, or 2.4 a nm²", "abbreviations": {"Cp": "cyclopentadienyl, C5H5"}, "face": "Ru(10-15)", "about": "Part of a network of reactions for the thermal atomic layer deposition of Ru on itself. The slab was cut from the crystal at rev-vdW-DF2's lattice (a = 2.711, c = 4.276 Å), and is 7.2 Å thick, with its lowest 50% of atoms held. It has narrow (0001) terraces, between steps of both close-packed sorts. In rev-vdW-DF2's tests of this slab with Cl, CO and an adatom, a finer k-mesh than the energies' moved an energy of adsorption by up to 0.01 eV (0.6%), a wider cell (where the site was the same) by 0.01 eV (0.6%), and more held layers by 0.13 eV (7.0%), where the percentages are of those energies' mean size.", "method": "Plane-wave PAW DFT in our DFT code. rev-vdW-DF2 made the structures and vibrations, from starts that learned potentials proposed, and r²SCAN+rVV10, optB88-vdW and RPBE are single points on those structures. optB88-vdW is close kin to rev-vdW-DF2, so their agreement shows little. RPBE has no dispersion, so it binds large fragments too weakly, to the slab and to each other. A star marks what is adsorbed. Energies are electronic, with no zero-point energy unless they say so. PET-MAD ran with D3 dispersion. The slab is Ru100, with its lowest 50 atoms held, in a cell of 1.69 nm² by 25 Å, with a dipole correction. Its k-mesh is 2×2 shifted for structures and 2×2 shifted for energies, which are extrapolated from a Gaussian smearing of 0.2 eV. Each energy had a search for lower electronic states. rev-vdW-DF2's also tested for a magnet, and the other methods have spin only where it found one. In a bond or a structure the slab's atoms are marked (s) and the layer's (l), and z is from the slab's highest atom under the layer alone. Atoms count as bonded within 1.22 times the sum of their covalent radii plus 0.1 Å, and hollows of different stacking aren't told apart. Wavenumbers are with the slab held still, so by the reduced mass the stretch of a bond to one of its atoms is too low, by up to about half where that atom is much the lighter. The layer is held still too, so the stretch of a heavy atom's bond to one of its light atoms can be several times too low. The layer's copies are spectators, and whatever the equation names is added to them. Every structure has that same count, which stay whole on the slab but are arranged anew, and its energy is taken against the layer alone, as its own search arranged it, which needn't be the lowest way. What is added can squeeze the spectators into the rest of a small cell, which can cost more than on a wide face at this coverage. Only a metal atom that is added, bare or in a complex, may bond to spectators, and not if one of its ligands is their like. Any other bond to one counts as another species, and so as another step. Whether such a layer would form, or last at a process's temperature, isn't tested here.", "the_layer_alone_in_rev-vdW-DF2": {"copies_by_their_bonds": {"C to 1 Ru (×5)": 3, "C to 1 Ru (×4); C to 2 Ru": 1}}, "known_errors": ["Against 9 binding energies of H, O and small molecules on Ru, Rh and Ir, derived from measurements, the mean absolute error was 0.33 eV (29% of the mean size) in rev-vdW-DF2, 0.49 (43%) in r²SCAN+rVV10, 0.33 (29%) in optB88-vdW and 0.29 (25%) in RPBE. In rev-vdW-DF2, all of them were too strong. RPBE's error is mostly that of NH₃ and two alkanes, which it binds too weakly or not at all. In rev-vdW-DF2, 7 differences between them of over 0.2 eV (0.61 on average) were 25% off, and 100% had the right sign. So rev-vdW-DF2 missed our pass mark (0.2 eV and 25%, with differences under 50% off and 85% right in sign). Trends between faces are barely tested. No measured case had a halogen, a precursor or a large ligand, or was on Mo or a compound.", "That check is of clean faces. Among spectators only two values were checked, water's binding among O on Ru and CO's barrier to burning among O on Rh (with 0.44 of a layer, against the measured 0.5), and the mean absolute error was 0.18 eV (20% of the mean size) in rev-vdW-DF2, 0.33 (37%) in r²SCAN+rVV10, 0.18 (21%) in optB88-vdW and 0.27 (30%) in RPBE. These are too few for a pass.", "A lower arrangement may exist. A fragment that is no step's reactant has seldom had such a start.", "Of 161 random states and tops on covered faces, a search twice as long from another seed found one lower by over 0.1 eV for 29 (18%), by 1.12 eV at most, and only a higher one for 25. It found one for 1 of the 2 that had none.", "In 14 random cases with no spin in the narrower cells, VASP's r²SCAN+rVV10 gave the saddles' heights over their two ends within 0.008 eV of this program's on average (1.0% of their mean size), and 0.04 eV at worst."], "search": "The learned potential PET-MAD relaxed 56 starts, and then 32 changes to the lowest. The starts brought the free molecule down onto the layer or into a hole in it, or took its poses from the clean face, so a lower form may lie behind a barrier. Some were set aside, as it broke up (5 starts). Another learned potential relaxed the lowest again. DFT relaxed 6 of the proposed structures.", "reaction": "H2(g) → H2*", "its_energy_eV": {"covered": {"rev-vdW-DF2": -0.53, "r²SCAN+rVV10": -0.7, "optB88-vdW": -0.48, "RPBE": -0.23, "range": "0.47 eV, 97% of their mean size (0.22 eV without RPBE)", "signs": "agree"}, "clean": {"rev-vdW-DF2": -0.61, "r²SCAN+rVV10": -0.76, "optB88-vdW": -0.55, "RPBE": -0.41}}, "rise_from_the_clean_face_eV": {"rev-vdW-DF2": 0.07, "r²SCAN+rVV10": 0.06, "optB88-vdW": 0.07, "RPBE": 0.19, "range": "0.13 eV, of values near zero (0.01 eV without RPBE)", "signs": "agree"}, "entrance": "PET-MAD pressed the molecule through the layer onto the slab and lifted it off in several ways, and DFT relaxed only the highest point of the lowest one or two, with the height of its centre held and springs that keep its bonds from stretching far, which can raise it. A point whose layer then moved by over 0.8 Å is passed over, so the easiest way in may be lower. It lay 4.5 Å from the slab, and at -0.04 eV against the free molecule in rev-vdW-DF2. So no clear barrier over the gas was seen, but the potential may hide one further in.", "in_rev-vdW-DF2": {"bonded": "H to 1 Ru (×2)", "bonded_on_the_clean_face": "H to 1 Ru (×2)", "bonds_to_the_slab_Å": {"H1–Ru(s)": [1.73], "H2–Ru(s)": [1.73]}, "own_bonds_Å": {"H1–H2": 0.94}, "bader_charge_e": -0.11, "bader_charges_e": {"H1": -0.05, "H2": -0.06}, "work_function_eV": {"the_layer_alone": 3.79, "with_it": 3.83}, "wavenumbers_cm-1": "249 399 451 694 1707 2148", "to_the_nearest_spectators_Å": ["H2–H(l) 2.41", "H1–H(l) 2.43", "H2–H(l) 3.43"], "structure_Å": "H1 0.00 0.00 1.49; H2 -0.92 -0.21 1.52; Ru(s) -0.49 -0.14 -0.16; H(l) -0.41 -2.44 2.28; H(l) 0.25 2.39 1.85; H(l) -4.02 -1.68 1.63"}, "notes": ["Some of the clean face's values are from a cell of another width."], "doubts": ["Some of these results are doubtful; see the notes after them."], "notes_on_the_results": {"doubts": ["On PET-MAD 29 of 40 starts of H2* on the clean face broke up, so it may split as it lands. Its state is only the lowest that stayed whole."]}, "run_times": ["a search for a fragment's layers with the learned potential PET-MAD (200 atoms): 5,025 s on 16 vCPUs (AMD EPYC).", "anneals by molecular dynamics, and relaxations with a learned potential, and not DFT (140 atoms): 68 s on one shared H100.", "relaxations with a learned potential, and not DFT, 2 runs (140 to 142 atoms): 2 s each on one shared H100.", "rev-vdW-DF2 relaxation of a slab in our DFT code, 11 runs (140 to 142 atoms): 317 to 1,711 s each on 16 vCPUs (AMD EPYC, Intel Xeon).", "rev-vdW-DF2 single point on a slab in our DFT code, with a search for lower electronic states, 4 runs (140 to 142 atoms): 96 to 2,845 s each on 16 vCPUs (AMD EPYC, Intel Xeon).", "a search for a fragment's poses with the learned potential PET-MAD (102 atoms): 306 s on 16 vCPUs (AMD EPYC).", "a search for a fragment's poses among spectators with the learned potential PET-MAD (142 atoms): 1,009 s on 16 vCPUs (AMD EPYC).", "r²SCAN+rVV10 single point on a slab in our DFT code, with a search for lower electronic states, 3 runs (140 to 142 atoms): 345 to 464 s each on 16 vCPUs (AMD EPYC).", "optB88-vdW single point on a slab in our DFT code, with a search for lower electronic states, 3 runs (140 to 142 atoms): 106 to 436 s each on 16 vCPUs (AMD EPYC, Intel Xeon).", "RPBE single point on a slab in our DFT code, with a search for lower electronic states, 3 runs (140 to 142 atoms): 81 to 265 s each on 16 vCPUs (AMD EPYC, Intel Xeon).", "rev-vdW-DF2 force constants of an adsorbate by finite differences in our DFT code (142 atoms): 594 s on 16 vCPUs (AMD EPYC).", "rev-vdW-DF2 relaxation with a molecule's height held in our DFT code, with the learned potential PET-MAD choosing the steps, 2 runs (142 atoms): 274 to 301 s each on 16 vCPUs (AMD EPYC, Intel Xeon)."]}